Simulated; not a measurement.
{"formula": "Ta4Rh5Ir", "space_group": "P-1", "property": "Bader charges", "method": {"name": "r²SCAN, with Bader's analysis of the density", "program": "our DFT code", "known_error": "In our tests on over 100 crystals, our DFT code's and VASP's mean charges of an element differed by 0.01 e in the median, and by about 0.3 e at most, in perchlorates, where our DFT code's match a calculation with all the electrons."}, "notes": ["Sites are numbered by element in the order of the structure's list, and are given only where an element's atoms differ by 0.05 e or more.", "A Bader charge is not an oxidation state: in a salt it's usually smaller, and in an alloy it also counts how the atoms share the space.", "Our own script averages the atoms' charges, and gives any maximum of the density on a bond between two like atoms of a non-metal or metalloid to those atoms.", "Electrons between the atoms, as in an electride, count as an atom's unless the density has a maximum there.", "The values leave out spin–orbit coupling."], "values": {"mean_charges_e": {"Ta": 1.34, "Rh": -0.82, "Ir": -1.24}, "charges_of_unlike_sites_e": {"Rh1": -0.53, "Rh2": -0.92, "Rh3": -0.87}, "mean_basin_volumes_Å3": {"Ta": 13.1, "Rh": 16.4, "Ir": 18.7}}, "structure": {"cell": {"a": 4.761, "b": 5.534, "c": 6.351, "alpha": 76.18, "beta": 74.03, "gamma": 75.53}, "sites": [["Ta", "2i", 0.1959, 0.8144, 0.6245], ["Ta", "2i", 0.3713, 0.6231, 0.1929], ["Rh", "1a", 0, 0, 0], ["Rh", "2i", 0.2166, 0.3115, 0.5948], ["Rh", "2i", 0.3915, 0.0991, 0.2077], ["Ir", "1c", 0, 0.5, 0]], "relaxed_in": "r²SCAN", "starting_structure": "a calculated one from the Alexandria database"}, "ground_state": {"method": "r²SCAN", "program": "our DFT code", "energy_above_hull_meV_per_atom": 46, "magnetic_order": "none"}, "run_times": {"this_property": ["Our DFT code, r²SCAN single point with Bader charges (10 atoms, 616 k-points): 41 s on 16 vCPUs (Intel Xeon)."]}}